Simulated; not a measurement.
{"step": "Ru(CF3C(O)CC(CF3)O)(hfac)(CO)2* → Ru(hfac)(CO)2* + CF3C(O)CC(CF3)O*", "abbreviations": {"hfac": "hexafluoroacetylacetonate, C5HO2F6"}, "face": "Ru(0001)", "about": "Part of a network of reactions for the thermal atomic layer deposition of Ru on itself. The slab was cut from the crystal at rev-vdW-DF2's lattice (a = 2.711, c = 4.276 Å), and is 6.4 Å thick, with its lowest 50% of atoms held. In rev-vdW-DF2's tests of this slab with Cl, CO and an adatom, a finer k-mesh than the energies' moved an energy of adsorption by up to 0.01 eV (0.5%), a wider cell (where the site was the same) by 0.01 eV (0.6%), and more held layers by 0.07 eV (3.3%), where the percentages are of those energies' mean size.", "method": "Plane-wave PAW DFT in our DFT code. rev-vdW-DF2 made the structures and vibrations, from starts that learned potentials proposed, and r²SCAN+rVV10, optB88-vdW and RPBE are single points on those structures. optB88-vdW is close kin to rev-vdW-DF2, so their agreement shows little, and RPBE has no dispersion, so it binds large fragments too weakly. A star marks what is adsorbed. Each fragment is alone in its cell on a clean face, where a film that grows is crowded and rough. Energies are electronic, with no zero-point energy unless they say so. The slab is Ru100, with its lowest 50 atoms held, in a cell of 1.59 nm² by 25 Å, with a dipole correction. Its k-mesh is 2×2 shifted for structures and 3×3 shifted for energies, which are extrapolated from a Gaussian smearing of 0.2 eV. Each energy had a search for lower electronic states. rev-vdW-DF2's also tested for a magnet, and the other methods have spin only where it found one. Wavenumbers are with the slab held still, so by the reduced mass the stretch of a bond to one of its atoms is too low, by up to about half where that atom is much the lighter. Reactants and products are each at their lowest found, and apart, from runs that aren't among those timed here. Atoms count as bonded within 1.22 times the sum of their covalent radii plus 0.1 Å, and hollows of different stacking aren't told apart.", "search": "The learned potential PET-MAD began 32 scans, and refined the lowest, which it also tried at 24 other places. Another learned potential climbed from 32 copies of the lowest tops. DFT tried 2 of the lowest paths, and a lower one may exist. Moves between sites and conformers are taken to be faster than the step. One calculator jumped between all these structures, which is the likely cause of any warning on its trajectory's energy.", "known_errors": ["Against 15 barriers of small molecules on Ru, Rh, Ir and NiAl, derived from measurements (three are those of functionals that match molecular beams, one of them RPBE), the mean absolute error was 0.41 eV (46% of the mean size) in rev-vdW-DF2, 0.50 (55%) in r²SCAN+rVV10, 0.35 (39%) in optB88-vdW and 0.16 (18%) in RPBE. On average rev-vdW-DF2 put the 7 from the gas 0.56 eV (77%) too low, the 5 splittings on the surface 0.29 eV (31%) too low and the 3 recombinations 0.28 eV (22%) too high. In rev-vdW-DF2, 29 differences between them of over 0.2 eV (0.87 on average) were 58% off, and 86% had the right sign. So rev-vdW-DF2 missed our pass mark (0.2 eV and 25%, with differences under 50% off and 85% right in sign). RPBE met it. Trends between faces are barely tested. No measured case had a halogen, a precursor or a large ligand, or was on Mo or a silicide.", "In all 26 whole reactions that were checked against tabulated enthalpies (of metal halides, carbonyls and RuO₄), all four methods put the way from the gaseous precursor to the film too far uphill, by a mean 1.6 to 1.9 eV a molecule (47% to 57% of the mean size). Their spread doesn't show this error, and how it's shared among the steps is unknown.", "A random 162 steps were searched again on PET-MAD alone, about three times as hard and from another seed. In rev-vdW-DF2 its top was over 0.1 eV lower (about 14% of a typical barrier) in 24, and that much higher in 11. Only 10 of the lower ones were converged saddles that lead to the products, and those were at most 0.5 eV lower.", "As a test of the program alone, VASP made r²SCAN+rVV10 single points on the same structures for 1099 steps of smaller fragments without spin. Its barriers differed from our DFT code's by a mean 0.004 eV (0.6% of their mean size), and by at most 0.03."], "outcome": "The top is a saddle that was converged on DFT's forces, with a negative curvature along its mode. DFT relaxations from its two sides gave the structures before and after it. Those could stop at 0.05 eV/Å, so either may be a shelf and no true minimum.", "top_above_the_reactants_eV": {"rev-vdW-DF2": 0.89, "r²SCAN+rVV10": 0.93, "optB88-vdW": 0.86, "RPBE": 0.72, "range": "0.21 eV, 25% of their mean size (0.07 eV without RPBE)"}, "reaction_energy_eV": {"rev-vdW-DF2": -0.66, "r²SCAN+rVV10": -0.65, "optB88-vdW": -0.56, "RPBE": -0.9, "range": "0.34 eV, 49% of their mean size (0.10 eV without RPBE)", "signs": "agree"}, "rates": {"about": "By transition-state theory, at kT/h over the highest in free energy of the top and the two sides, with no tunnelling, diffusion or count of equivalent paths. Where two fragments meet, a constant is per site, and is to be multiplied by both coverages. The adsorbate's atoms vibrate harmonically on a rigid slab, with imaginary modes and those under 50 cm⁻¹ raised to that, which understates the entropy of what is loosely bound.", "°C": [200, 300, 400], "forward": {"rev-vdW-DF2_zero_point_change_to_the_top_eV": 0.0, "rev-vdW-DF2_prefactor_over_the_top_at_300_°C_per_s": "4.8e+12", "log10_rate_constant_per_s": {"rev-vdW-DF2": [3.2, 4.9, 6.0], "r²SCAN+rVV10": [2.7, 4.4, 5.7], "optB88-vdW": [3.5, 5.1, 6.2], "RPBE": [5.0, 6.3, 7.3], "range": [2.3, 1.9, 1.6], "range_without_RPBE": [0.8, 0.7, 0.5]}}, "backward": {"rev-vdW-DF2_zero_point_change_to_the_top_eV": 0.01, "rev-vdW-DF2_prefactor_over_the_top_at_300_°C_per_s": "2.1e+12", "log10_rate_constant_per_s": {"rev-vdW-DF2": [-4.2, -1.4, 0.7], "r²SCAN+rVV10": [-4.7, -1.7, 0.3], "optB88-vdW": [-2.9, -0.3, 1.6], "RPBE": [-5.1, -2.0, 0.1], "range": [2.2, 1.7, 1.5], "range_without_RPBE": [1.8, 1.4, 1.3]}}}, "in_rev-vdW-DF2": {"apart": {"Ru(CF3C(O)CC(CF3)O)(hfac)(CO)2*": "Ru to 3 Ru; C to 1 Ru (×6); O to 1 Ru (×4); C to 3 Ru", "Ru(hfac)(CO)2*": "Ru to 3 Ru; C to 1 Ru (×4); O to 1 Ru (×2); C to 2 Ru", "CF3C(O)CC(CF3)O*": "O to 2 Ru (×2); C to 1 Ru (×2); C to 2 Ru"}, "along_the_path": {"before": {"eV_against_the_top_on_the_structures_mesh": -0.54, "parting_Ru1–O24_Å": 2.14, "bonded": "Ru to 3 Ru; C to 1 Ru (×6); O to 2 Ru; O to 1 Ru (×3); C to 3 Ru"}, "top": {"eV_against_the_top_on_the_structures_mesh": 0.0, "parting_Ru1–O24_Å": 3.07, "bonded": "Ru to 3 Ru; O to 1 Ru (×4); C to 1 Ru (×5); C to 3 Ru"}, "after": {"eV_against_the_top_on_the_structures_mesh": -0.38, "parting_Ru1–O24_Å": 3.5, "bonded": "Ru to 3 Ru; O to 1 Ru (×4); C to 1 Ru (×5); C to 3 Ru"}}, "at_the_top": {"bonds_to_the_slab_Å": {"Ru1–Ru(s)": [2.65, 2.77, 3.0], "O6–Ru(s)": [2.07], "C7–Ru(s)": [2.19], "C8–Ru(s)": [2.24], "C10–Ru(s)": [2.17], "O11–Ru(s)": [2.16], "O20–Ru(s)": [2.0], "C21–Ru(s)": [2.33], "C22–Ru(s)": [2.06, 2.37, 2.37], "C23–Ru(s)": [2.17], "O24–Ru(s)": [2.02]}, "own_bonds_Å": {"Ru1–C2": 1.9, "C2–O3": 1.15, "Ru1–C4": 1.86, "C4–O5": 1.16, "Ru1–O6": 2.13, "O6–C7": 1.4, "C7–C8": 1.47, "C8–C10": 1.45, "Ru1–O11": 2.09, "C10–O11": 1.38, "C10–C12": 1.51, "C12–F13": 1.35, "C12–F14": 1.34, "C12–F15": 1.38, "C7–C16": 1.53, "C16–F17": 1.35, "C16–F18": 1.35, "C16–F19": 1.36, "O20–C21": 1.35, "C21–C22": 1.47, "C22–C23": 1.5, "C23–O24": 1.36, "C23–C25": 1.54, "C25–F26": 1.35, "C25–F27": 1.36, "C25–F28": 1.35, "C21–C29": 1.53, "C29–F30": 1.35, "C29–F31": 1.34, "C29–F32": 1.36}, "bader_charge_e": -2.35, "bader_charges_e": {"Ru1": 0.86, "C2": 0.97, "O3": -1.06, "C4": 0.89, "O5": -1.11, "O6": -1.01, "C7": 0.41, "C8": -0.11, "C10": 0.45, "O11": -0.98, "C12": 1.73, "F13": -0.64, "F14": -0.61, "F15": -0.63, "C16": 1.74, "F17": -0.64, "F18": -0.64, "F19": -0.61, "O20": -0.97, "C21": 0.54, "C22": -0.32, "C23": 0.49, "O24": -0.97, "C25": 1.75, "F26": -0.64, "F27": -0.63, "F28": -0.61, "C29": 1.77, "F30": -0.62, "F31": -0.63, "F32": -0.61}, "work_function_eV": {"clean": 5.29, "with_it": 5.83}, "d_band_centre_of_the_bonded_atoms_when_clean_eV": -1.46, "largest_move_of_a_slab_atom_Å": 0.11, "wavenumbers_cm-1": "42i 36 41 51 55 57 60 63 64 70 74 78 81 87 95 99 106 117 121 140 143 156 162 167 189 204 212 222 244 262 271 278 293 329 339 349 352 372 373 384 391 424 438 449 461 477 478 483 484 502 504 510 512 518 541 546 562 567 580 605 619 634 644 658 666 676 729 733 772 782 788 886 957 963 971 1022 1033 1053 1054 1058 1085 1094 1095 1107 1124 1144 1154 1180 1202 1225 1236 1243 1388 1925 2004 3052", "structure_Å": "Ru1 0.00 0.00 2.26; C2 -0.66 0.46 3.98; O3 -1.08 0.80 5.00; C4 1.43 1.15 2.61; O5 2.30 1.79 3.03; O6 -1.64 -1.31 1.91; C7 -1.79 -2.69 2.05; C8 -0.55 -3.46 2.12; H9 -0.66 -4.45 2.57; C10 0.81 -2.96 2.16; O11 1.26 -1.66 2.14; C12 1.77 -3.77 3.00; F13 1.49 -5.08 2.97; F14 1.77 -3.37 4.29; F15 3.06 -3.59 2.55; C16 -2.78 -2.98 3.18; F17 -3.97 -2.36 2.98; F18 -3.01 -4.30 3.31; F19 -2.29 -2.53 4.36; O20 -0.10 5.64 1.96; C21 -1.40 5.35 2.18; C22 -1.97 4.12 1.62; C23 -2.94 3.06 2.03; O24 -2.49 1.78 1.96; C25 -3.97 3.11 3.17; F26 -4.81 4.16 3.12; F27 -4.76 1.99 3.11; F28 -3.37 3.10 4.38; C29 -1.72 5.91 3.57; F30 -1.35 7.21 3.66; F31 -3.01 5.82 3.91; F32 -1.01 5.22 4.49; Ru(s) -1.06 -1.09 -0.06; Ru(s) 1.73 -1.15 0.10; Ru(s) 0.41 1.32 0.00; Ru(s) -2.32 -3.42 0.06; Ru(s) 0.41 -3.52 0.09; Ru(s) 0.38 5.92 0.04; Ru(s) -2.32 5.91 0.11; Ru(s) -3.67 3.60 0.06; Ru(s) -0.90 3.54 -0.05; Ru(s) -2.33 1.28 0.02"}}, "run_times": ["a search for a fragment's poses with the learned potential PET-MAD (132 atoms): 2,415 s on 16 vCPUs (AMD EPYC).", "a search for a step's saddles with the learned potential PET-MAD (132 atoms): 2,327 s on 16 vCPUs (AMD EPYC).", "rev-vdW-DF2 search for a saddle and its ends in our DFT code, with the learned potential PET-MAD choosing the steps (132 atoms): 5,180 s on 16 vCPUs (Intel Xeon).", "rev-vdW-DF2 relaxation of a slab in our DFT code (100 atoms): 82 s on 16 vCPUs (AMD EPYC).", "rev-vdW-DF2 single point on a slab in our DFT code, with a search for lower electronic states, 3 runs (100 to 132 atoms): 47 to 1,046 s each on 16 vCPUs (AMD EPYC).", "r²SCAN+rVV10 single point on a slab in our DFT code, with a search for lower electronic states, 2 runs (100 to 132 atoms): 266 to 381 s each on 16 vCPUs (AMD EPYC).", "optB88-vdW single point on a slab in our DFT code, with a search for lower electronic states, 2 runs (100 to 132 atoms): 78 to 427 s each on 16 vCPUs (AMD EPYC, Intel Xeon).", "RPBE single point on a slab in our DFT code, with a search for lower electronic states, 2 runs (100 to 132 atoms): 54 to 111 s each on 16 vCPUs (AMD EPYC).", "searches for saddles and their ends with a learned potential, and not DFT (132 atoms): 33 s on one shared H100.", "rev-vdW-DF2 force constants of an adsorbate by finite differences in our DFT code, 6 runs (132 atoms): 1,794 to 5,132 s each on 16 vCPUs (AMD EPYC, Intel Xeon)."]}